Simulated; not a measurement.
{"formula": "LaFe4Si4", "space_group": "I4/m", "property": "plasma frequency and Fermi velocity", "method": {"name": "r²SCAN", "program": "The DFT code and BoltzTraP2 26.3.1", "known_error": "In our tests on 28 metals, its plasma frequencies missed the measured ones by 13% in the median and were mostly too high, most of all in the magnets Fe and FeSn, at 1.7 and 2.6 times the measured."}, "notes": ["BoltzTraP2 interpolated the bands from 814 irreducible k-points. The sums over the Fermi surface are at 300 K, without spin–orbit coupling. The plasma frequency is Drude's, unscreened. All electrons are taken to have one mean free path λ, which isn't calculated. Correlations that make electrons heavier are left out.", "These are the figures of the magnetic order that is given, and can change much with that order.", "The remaining notes are on the crystal's structure and ground state.", "r²SCAN puts the magnetic metals Cr, Fe and Co too low in energy beside many of their compounds, so one that has been made can seem unstable, most of all where that element is among its competing phases.", "r²SCAN can give a metal moments that are too large, or that the real one lacks, and can choose the wrong order."], "structure": {"cell": {"a": 7.967, "c": 4.252}, "sites": [["La", "2a", 0, 0, 0], ["Fe", "8h", 0.1098, 0.3972, 0], ["Si", "8h", 0.2131, 0.6662, 0]], "relaxed_in": "r²SCAN", "starting_structure": "a calculated one from the Alexandria database"}, "values": {"plasma_frequency_eV": 2.2, "rms_fermi_velocity_1e5_m_per_s": 2.04, "resistivity_times_mean_free_path_1e-16_ohm_m2": 23.2, "lowest_plasma_frequency_eV": 1.73, "highest_plasma_frequency_eV": 2.4, "resistivity_times_mean_free_path_along_best_axis_1e-16_ohm_m2": 20.0, "resistivity_times_mean_free_path_along_worst_axis_1e-16_ohm_m2": 33.9}, "ground_state": {"method": "r²SCAN", "program": "dft", "energy_above_hull_meV_per_atom": 63, "magnetic_order": "antiferromagnetic"}, "notes_on_the_results": {"notes": ["The plasma frequency is 2.40 eV in the ab plane and 1.73 along c, with a root mean square of 2.20. On their own k-mesh, these sums have 0.67 states per eV and atom at the Fermi level.", "The resistivity times λ is 20.0 × 10⁻¹⁶ Ω m² in the ab plane and 33.9 along c, with a harmonic mean of 23.2."]}, "run_times": {"this_property": ["r²SCAN single point with band energies, 8 runs (18 atoms, 350 k-points, spin-polarised): from 21 s (bands at 44 k-points) to 67 s (bands at 407 k-points) on 16 vCPUs (AMD EPYC), summing to 6.4 min.", "BoltzTraP2, band interpolation and Boltzmann transport, 4 runs (18 atoms): from 5 s (16 bands, 44 irreducible k-points) to 9 s (18 bands, 814 irreducible k-points) on 4 vCPUs (Intel Xeon), summing to 24 s.", "Together these used 1.7 vCPU-hours."]}}